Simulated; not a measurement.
{"formula": "NaCl", "space_group": "Fm-3m", "property": "the elastic constants, and the bulk, shear and Young's moduli", "method": {"name": "small strains, starting from the crystal as relaxed in vdW-DF3-opt2", "program": "VASP 6.6.1", "run_in": "vdW-DF3-opt2", "as_run": ["VASP strained the relaxed crystal, in vdW-DF3-opt2."], "in_general": "The cell is strained slightly along each independent direction, its atoms are relaxed, and the elastic constants are read from the stresses, in the ground state's own method and magnetic order. The moduli are Hill's means for a dense polycrystal at 0 K. They say how a perfect crystal gives at first, and nothing of when it yields or breaks. Our DFT code, VASP or ABINIT gives the forces and stresses, and our own scripts fit the constants to them. Outside our DFT code they also relax the atoms, and they correct VASP's stress for its cutoff."}, "notes": ["VASP strained the relaxed crystal, in vdW-DF3-opt2."], "structure": {"cell": {"a": 5.592}, "sites": [["Na", "4a", 0, 0, 0], ["Cl", "4b", 0.5, 0.5, 0.5]], "relaxed_in": "vdW-DF3-opt2", "starting_structure": "a measured one from the Crystallography Open Database"}, "values": {"bulk_modulus_in_GPa": 28, "shear_modulus_in_GPa": 17, "Young's_modulus_in_GPa": 42}, "notes_on_the_results": {"notes": ["Elastic constants in GPa (atoms relaxed under strains of about 1%): C₁₁ = 60.6, C₁₂ = 11.0, C₄₄ = 12.9.", "A polycrystal, by Hill's mean: bulk modulus 27.5 GPa, shear modulus 16.8 GPa, Young's modulus 41.9 GPa, Poisson's ratio 0.25."]}, "run_times": {"this_calculation": ["The learned potential PET-OMat, finite-difference Hessian to precondition DFT's relaxation, 2 runs (2 atoms): 1 s each on 4 vCPUs (AMD EPYC).", "VASP, vdW-DF3-opt2 relaxation in a fixed cell for the elastic constants, 2 runs (2 atoms, 432 k-points, 1 step): 17 to 18 s each on 16 vCPUs (AMD EPYC).", "Together these used 9.5 vCPU-minutes."]}}